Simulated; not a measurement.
{"formula": "Pt2RhGe", "space_group": "P4/mmm", "property": "relaxed structure and formation energy", "method": {"name": "r²SCAN", "program": "our DFT code", "known_error": "On alloys and other crystals with few anions or none in our tests, it missed measured formation enthalpies by 0.05 eV per atom and volumes by 1.5% on average. Its competing phases and elements may have used any of our builds. Put on one zero, their energies agreed within 0.13 meV per atom in nine of ten, but about one magnetic run in fifty ended in another state."}, "notes": ["A learned potential took the relaxation's first steps, and DFT finished it. No distortion of lower symmetry was looked for, except any that an order of spins or orbitals brings, so the crystal may be unstable against one.", "The values with spin–orbit coupling rest on a further run, with no atom moved. All the others leave it out. In our tests on six compounds, our DFT code and VASP differed by 0.01 eV per atom on average in the coupling's effect on the formation energy.", "The hull is built from a list of measured and predicted phases of these elements, in the same method. Most of those were relaxed by a learned potential and then loosely by DFT, which in a few left the potential's cell as it was.", "In our tests the cohesive energies of 22 transition metals missed by 0.4 eV per atom on average, and a compound carries its elements' errors in proportion.", "The states at the Fermi level are averaged over about 0.1 eV.", "The formation energy is relative to fcc Pt, fcc Rh and diamond Ge."], "values": {"formation_energy_eV_per_atom": -0.278, "energy_above_hull_meV_per_atom": 102, "cohesive_energy_eV_per_atom": 5.45, "band_gap_eV": 0.0, "states_at_fermi_level_per_eV_per_atom": 0.57, "unenhanced_sommerfeld_coefficient_mJ_per_K2_per_mol_of_atoms": 1.35, "density_g_per_cm3": 16.01, "volume_Å3_per_atom": 14.67, "magnetic_order": "none", "formation_energy_with_spin_orbit_eV_per_atom": -0.259, "band_gap_with_spin_orbit_eV": 0.0, "states_at_fermi_level_with_spin_orbit_per_eV_per_atom": 0.59, "dimensions_of_bonding": 3, "is_polar": false, "nearest_neighbours_Å": {"Pt–Pt": 2.72, "Rh–Ge": 2.72}, "neighbours": {"Pt": "4 Pt at 2.72 Å, 4 Rh at 2.76 Å and 4 Ge at 2.76 Å [cuboctahedron]", "Rh": "4 Ge at 2.72 Å and 8 Pt at 2.76 Å [cuboctahedron]", "Ge": "4 Rh at 2.72 Å and 8 Pt at 2.76 Å [cuboctahedron]"}, "shortest_distances_of_other_pairs_Å": {"Rh–Rh": 3.85, "Ge–Ge": 3.85}, "lowest_mixture_of_other_formulas": [{"formula": "RhPtGe", "space_group": "F-43m", "share_of_atoms": 0.75, "formation_energy_eV_per_atom": -0.507, "structure_is_from": "OQMD"}, {"formula": "Pt", "share_of_atoms": 0.25}], "energy_above_that_mixture_meV_per_atom": 102}, "structure": {"cell": {"a": 3.852, "c": 3.954}, "sites": [["Pt", "2e", 0, 0.5, 0.5], ["Rh", "1a", 0, 0, 0], ["Ge", "1c", 0.5, 0.5, 0]], "relaxed_in": "r²SCAN", "before_relaxation": {"source": "a calculated one from the Alexandria database", "space_group": "P4/mmm", "cell": {"a": 3.891, "c": 3.988}, "sites": [["Pt", "2e", 0, 0.5, 0.5], ["Rh", "1a", 0, 0, 0], ["Ge", "1c", 0.5, 0.5, 0]]}}, "notes_on_the_results": {"notes": ["Another structure of this formula, one from OQMD in space group Fmmm, lies 66 meV per atom below the crystal. That structure has a formation energy of −0.344 eV per atom and 14.8 Å³ per atom, and is listed with 8 atoms in its primitive cell. On its own mesh of k-points, that structure's gap is zero in r²SCAN.", "No lower state came from starting with parallel or opposed spins."]}, "run_times": {"relaxation_and_ground_state": ["The learned potential PET-MAD, first guess at the structure, which DFT may not use (4 atoms): 13 s on 4 vCPUs (Intel Xeon).", "Our DFT code, r²SCAN single point, 11 runs: from 6 s (4 atoms, 150 k-points, spin-polarised) to 28 s (8 atoms, 384 k-points, spin-polarised, light settings) on 4 vCPUs (Intel Xeon), summing to 2.5 min.", "Our DFT code, r²SCAN relaxation (4 atoms, 600 k-points, 5 steps): 12 s on 4 vCPUs (Intel Xeon).", "Our DFT code, r²SCAN relaxation (4 atoms, 3,456 k-points, 5 steps): 17 s on 16 vCPUs (Intel Xeon).", "Our DFT code, r²SCAN single point with band energies (4 atoms, 686 k-points, bands at 333 k-points): 19 s on 4 vCPUs (Intel Xeon).", "Our DFT code, r²SCAN single point with density of states (4 atoms, 2,662 k-points): 22 s on 4 vCPUs (Intel Xeon).", "Our DFT code, r²SCAN+SOC single point with density of states (4 atoms, 2,662 k-points): 26 s on 16 vCPUs (Intel Xeon).", "Together these used 26 vCPU-minutes."]}}